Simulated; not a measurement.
{"formula": "Cu2AlSe2S", "space_group": "Cc", "property": "surface energy and work function", "of": {"face": "(1 1 0)", "terminations": ["Cu, with Se at 0.64 Å beneath it as cut", "Se, with Al at 0.79 Å and Se at 0.92 Å beneath it as cut"]}, "method": {"name": "r²SCAN on a slab", "program": "dft", "known_error": "In our r²SCAN tests, work functions were 0.2 eV too low on average and up to 0.7 (37 faces of 16 crystals), and five elements' mean surface energies within 21% of measurement; compounds' are untested."}, "notes": ["The surface stress is rough: in our test on one face of a metal, it went from 0.8 to 1.9 N/m with the mesh and the thickness.", "The cut breaks 9.1 Cu–Se (2.38 to 2.47 Å) and 2.3 Al–Se (2.40 Å) bonds per nm², for the two new faces together.", "The slab's two sides differ, so its energy and stress are their means, and any pair of numbers is in the order of the terminations.", "The slab is bare and stoichiometric. A learned potential (PET-OMat) chose its cut and starting positions, from which r²SCAN relaxed it, with its middle held. A reconstruction may have been missed, and no other thickness was tried."], "caution": "Some of these results are doubtful; see the notes after them.", "structure": {"cell": {"a": 6.703, "b": 11.546, "c": 6.661, "beta": 110.46}, "sites": [["Cu", "4a", 0, 0.0747, 0], ["Cu", "4a", 0.0199, 0.2401, 0.5213], ["Al", "4a", 0.0379, 0.4143, 0.026], ["Se", "4a", 0.3925, 0.0833, 0.139], ["Se", "4a", 0.3975, 0.2539, 0.6406], ["S", "4a", 0.3954, 0.4174, 0.1402]], "relaxed_in": "r²SCAN", "starting_structure": "a calculated one from the Open Quantum Materials Database", "slab": {"atoms": 24, "thickness_A": 11.0, "surface_cell": {"a": 6.66, "b": 6.68, "gamma": 79.9}}}, "values": {"mean_surface_energy_J_per_m2": 0.55, "work_function_eV": [5.48, 5.9], "mean_tensile_surface_stress_averaged_over_directions_N_per_m": 0.3, "outer_atoms_move_out_from_slab_middle_A": [{"Cu": -1.05}, {"Se": -0.03}]}, "ground_state": {"method": "r²SCAN", "program": "dft", "energy_above_hull_meV_per_atom": 16, "magnetic_order": "none"}, "notes_on_the_results": {"notes": ["Relaxing forms new Cu–Cu bonds of 2.44 Å.", "It moves Cu atoms by up to 1.5 Å, so the values are of a face that has rearranged, and may no longer end as it was cut.", "Another cut of this face gives 0.48 J/m², as the mean of its two sides."]}, "run_times": {"this_property": ["The learned potential PET-OMat, first guess at the structure, which DFT may not use (12 atoms): 7 s on 4 vCPUs (Intel Xeon).", "The learned potential PET-OMat, screening and relaxations of candidate slabs, 3 runs (at most 112 atoms): from 83 s (1 face) to 5.0 min (14 faces) on 16 vCPUs (Intel Xeon), summing to 7.8 min.", "r²SCAN relaxation in a fixed cell, 4 runs (24 atoms, 36 k-points, cell with vacuum, 5 steps): 38 to 99 s each on 16 vCPUs, summing to 4.6 min.", "r²SCAN single point, 7 runs: from 48 s (12 atoms, 891 k-points) to 2.4 min (12 atoms, 972 k-points) on 16 vCPUs, summing to 9.8 min.", "Together these used 5.9 vCPU-hours.", "These runs were for 4 cuts of its faces together."]}}